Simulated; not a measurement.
{"formula": "Cs5CaNi4F15", "space_group": "P6_3/mmc", "property": "effective masses", "method": {"name": "r²SCAN+U without spin–orbit coupling or phonons, as the bare bands' conductivity masses, averaged over each edge's carriers at 300 K", "program": "The DFT code and BoltzTraP2 26.3.1"}, "notes": ["A carrier's mass is the harmonic mean over directions.", "The distance to the next band is the least at one k-point, among the states within 0.1 eV of the edge.", "A density-of-states mass is that of one band with both spins which would hold as many carriers.", "The moments are held in their order, which a real crystal may have lost at 300 K. Another order, even of nearly the same energy, can halve or double a heavy mass.", "Values are capped at 50 mₑ. A heavier mass is only rough, and the interpolation's noise can make it far too light.", "These masses can depend strongly on the U, and with the same U two codes differed by a quarter in one of our tests. Real carriers in such a crystal may hop as small polarons, which are left out.", "The remaining notes are on the crystal's structure and ground state.", "In our tests on five chlorides and bromides, the gap in r²SCAN with a U was up to 1.5 eV too narrow. We have tested no fluoride, whose gap may be several eV too narrow.", "r²SCAN+U can choose the wrong magnetic order, or give one to a crystal that really has none."], "caution": "Some of these results are doubtful; see the notes after them.", "values": {"electron_mass_mₑ": 43, "electron_masses_by_direction_mₑ": {"in the ab plane": "over 50", "along c": 34}, "electron_density_of_states_mass_mₑ": 15, "effective_density_of_conduction_states_at_300_K_per_cm3": 1.5e+21, "conduction_bottom_at": "M", "distance_to_the_next_conduction_band_of_its_spin_eV": 0.0, "distance_to_the_conduction_bottom_of_the_other_spin_eV": 0.95, "hole_mass_mₑ": "over 50", "hole_masses_by_direction_mₑ": {"in the ab plane": "over 50", "along c": "over 50"}, "hole_density_of_states_mass_mₑ": 16, "effective_density_of_valence_states_at_300_K_per_cm3": 1.6e+21, "valence_top_at": "Γ", "distance_to_the_next_valence_band_of_its_spin_eV": 0.0, "distance_to_the_valence_top_of_the_other_spin_eV": 0.18}, "structure": {"cell": {"a": 6.226, "c": 25.256}, "sites": [["Cs", "2c", "1/3", "2/3", 0.25], ["Cs", "4e", 0, 0, 0.1555], ["Cs", "4f", "1/3", "2/3", 0.058], ["Ca", "2a", 0, 0, 0], ["Ni", "4f", "1/3", "2/3", 0.5913], ["Ni", "4f", "1/3", "2/3", 0.6975], ["F", "6h", 0.8088, 0.6176, 0.25], ["F", "12k", 0.175, 0.35, 0.5498], ["F", "12k", 0.4749, 0.9498, 0.6465]], "relaxed_in": "r²SCAN+U (U = 2.4 eV on Ni)", "starting_structure": "a measured one from the Crystallography Open Database"}, "ground_state": {"method": "r²SCAN+U", "program": "dft", "energy_above_hull_meV_per_atom": 1, "magnetic_order": "ferromagnetic", "kind_of_order_is_decided_in_this_method": false}, "notes_on_the_results": {"notes": ["Electrons, whose edge lies at M: 51 mₑ in the ab plane and 33.5 along c, with a harmonic mean of 43.4. Their density-of-states mass, that of one band with both spins which would hold as many carriers as all their valleys do, is 15.4 mₑ. At the edge's own wavevector, the next band of its spin lies 0.03 eV higher. Among the states within 0.1 eV of the edge, that vertical distance falls to zero. The other spin's edge lies about 0.95 eV higher.", "The valence band comes within 0.02 eV of its top at M too.", "Holes, whose edge lies at Γ: 52 mₑ in the ab plane and 57 along c, with a harmonic mean of 53. Their band comes within 0.02 eV of that edge at M, where the gap counts as direct. Their density-of-states mass, that of one band with both spins which would hold as many carriers as all their valleys do, is 15.9 mₑ. Two bands of one spin meet at the edge, to within 5 meV. The other spin's edge lies about 0.18 eV lower.", "A check of the slopes at some points suggests that the interpolation makes the electrons about 8% too heavy.", "A check of the slopes at some points suggests that the interpolation makes the holes about 10% too heavy.", "The remaining notes are on the crystal's structure and ground state.", "The magnetic order is undecided, since the lowest states are too close to rank with confidence."], "on_the_method": {"known_error": "We have no test on magnets or on bands as narrow as its electrons' and holes', whose masses depend strongly on the functional and the U, and whose real carriers often hop as small polarons."}}, "run_times": {"this_property": ["r²SCAN+U single point with band energies, 6 runs (50 atoms, 72 k-points, spin-polarised): from 53 s (bands at 16 k-points) to 9.7 min (bands at 160 k-points) on 16 vCPUs, summing to 25 min.", "BoltzTraP2, band interpolation and Boltzmann transport (50 atoms, 50 bands, 27 irreducible k-points): 6 s on 4 vCPUs (AMD EPYC).", "Together these used 6.7 vCPU-hours."]}}